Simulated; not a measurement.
{"formula": "C6H14Cl2N2O2Pt", "space_group": "Pc", "property": "relaxed structure and formation energy", "method": {"name": "r²SCAN+rVV10", "program": "dft", "known_error": "On molecular and organic crystals with hydrogen in our tests, none with a Hubbard U, it put 14 formation energies 0.1 eV per atom below their measured enthalpies, and made volumes 5% too small, on average. Its competing phases and elements may have used any of our builds. Put on one zero, their energies agreed within 0.13 meV per atom in nine of ten, but about one magnetic run in fifty ended in another state."}, "notes": ["The values with spin–orbit coupling rest on a further run, with no atom moved. All the others leave it out.", "The hull is built from a list of measured and predicted phases of these elements, in the same method. Most of those were relaxed by a learned potential and then loosely by DFT, which in a few left the potential's cell as it was.", "In our tests the cohesive energies of 22 transition metals missed by 0.4 eV per atom on average, and a compound carries its elements' errors in proportion.", "The formation energy leaves out zero-point energy, which matters with so much hydrogen.", "The cohesive energy is relative to free atoms, and not to free molecules.", "An organic compound can lie far above the hull and still keep, since its bonds change only over high barriers.", "The groups are judged by their atoms' distances, and leave out bonds to metals.", "A label such as N1 counts that element's sites, in the structure's order.", "The formation energy is relative to N₂ molecules, H₂ molecules, fcc Pt, graphite, O₂ molecules and Cl₂ molecules.", "Our list of phases has no other structure of this formula, so none was compared.", "In a crystal of molecules, the gap in r²SCAN+rVV10 was typically 35 to 45% narrower than by G₀W₀ in our tests.", "With spin–orbit coupling a gap in r²SCAN+rVV10 is usually too narrow, so it needn't be nearer the real one than the gap without."], "caution": "Some of these results are doubtful; see the notes after them.", "values": {"formation_energy_eV_per_atom": -0.254, "energy_above_hull_meV_per_atom": 320, "cohesive_energy_eV_per_atom": 4.07, "band_gap_eV": 3.17, "gap_is_direct": false, "least_direct_gap_eV": 3.18, "density_g_per_cm3": 2.56, "volume_Å3_per_atom": 9.89, "magnetic_order": "none", "formation_energy_with_spin_orbit_eV_per_atom": -0.252, "band_gap_with_spin_orbit_eV": 2.91, "least_direct_gap_with_spin_orbit_eV": 2.94, "covalent_groups_of_non_metals_per_formula_unit": {"C3H7NO": 2}, "dimensions_of_bonding": 0, "is_polar": true, "nearest_neighbours_Å": {"H–O": 0.98, "H–C": 1.09, "N–C": 1.28, "N–Pt": 1.98, "H–Cl": 2.21, "Pt–Cl": 2.3}, "neighbours": {"N1 and N2": "1 C at 1.28 Å, 1 O at 1.38 to 1.39 Å (C–N–O 115 to 117°) and 1 Pt at 1.98 to 2.01 Å", "H1, H2, H3, H4, H5, H6, H7, H8, H9, H12, H13 and H14": "1 C at 1.09 to 1.10 Å", "H10": "1 O at 0.99 Å, facing 1 Cl at 2.21 Å (O–H···Cl 162°)", "H11": "1 O at 0.98 Å, facing 1 Cl at 2.48 Å (O–H···Cl 170°)", "Pt": "2 N at 1.98 and 2.01 Å (177° apart) and 2 Cl at 2.30 and 2.32 Å [PtN₂Cl₂ square, angles 86 to 93°]", "C1 and C5": "3 H at 1.09 Å and 1 C at 1.52 to 1.53 Å", "C2 and C4": "1 H at 1.09 Å, 1 N at 1.28 Å and 1 C at 1.48 Å (N–C–C 124 to 125°)", "C3 and C6": "2 H at 1.09 to 1.10 Å (105 to 108° apart) and 2 C at 1.48 to 1.53 Å (C–C–C 110 to 112°)", "O1 and O2": "1 H at 0.98 to 0.99 Å and 1 N at 1.38 to 1.39 Å", "Cl1": "1 Pt at 2.30 Å", "Cl2": "1 H at 2.21 Å (bonded to another atom) and 1 Pt at 2.32 Å"}, "lowest_mixture_of_other_formulas": [{"formula": "NH4Cl", "space_group": "P-43m", "share_of_atoms": 0.444, "formation_energy_eV_per_atom": -0.706, "structure_is_from": "the Materials Project"}, {"formula": "H2O", "space_group": "R-3", "share_of_atoms": 0.222, "formation_energy_eV_per_atom": -1.067, "structure_is_from": "the Materials Project"}, {"formula": "C", "share_of_atoms": 0.204}, {"formula": "CH4", "space_group": "I-43m", "share_of_atoms": 0.093, "formation_energy_eV_per_atom": -0.258, "structure_is_from": "the Materials Project"}, {"formula": "Pt", "share_of_atoms": 0.037}], "energy_above_that_mixture_meV_per_atom": 320}, "measured": ["Measured at 100 K: a = 4.330 Å, b = 10.078 Å, c = 13.237 Å and β = 100.44° (Scaffidi-Domianello et al., Inorganic Chemistry, 2012; COD 4329602). The relaxed volume is 6.0% smaller. In the measured cell, the relaxed fractional coordinates put the farthest atom 0.90 Å from its measured place.", "Measured: volume 10.52 Å³/atom (100 K, diffraction)."], "structure": {"cell": {"a": 4.238, "b": 10.364, "c": 12.509, "beta": 103.48}, "sites": [["N", "2a", 0, 0.1143, 0], ["N", "2a", 0.3489, 0.2905, 0.2869], ["H", "2a", 0.0808, 0.2003, 0.3741], ["H", "2a", 0.0963, 0.2431, 0.5713], ["H", "2a", 0.1944, 0.4341, 0.7968], ["H", "2a", 0.241, 0.4418, 0.4703], ["H", "2a", 0.3854, 0.2973, 0.9666], ["H", "2a", 0.4359, 0.2198, 0.8458], ["H", "2a", 0.3986, 0.3422, 0.6518], ["H", "2a", 0.504, 0.195, 0.5965], ["H", "2a", 0.6319, 0.3814, 0.4843], ["H", "2a", 0.6351, 0.3802, 0.2163], ["H", "2a", 0.687, 0.0082, 0.4249], ["H", "2a", 0.8653, 0.3963, 0.8565], ["H", "2a", 0.9165, 0.3131, 0.7379], ["H", "2a", 0.9466, 0.0851, 0.836], ["Pt", "2a", 0.1712, 0.2002, 0.1463], ["C", "2a", 0.0437, 0.3559, 0.8156], ["C", "2a", 0.0581, 0.144, 0.907], ["C", "2a", 0.256, 0.2555, 0.8889], ["C", "2a", 0.262, 0.2752, 0.3774], ["C", "2a", 0.3438, 0.2787, 0.5805], ["C", "2a", 0.3811, 0.3516, 0.4786], ["O", "2a", 0.5748, 0.3867, 0.2876], ["O", "2a", 0.7922, -0.0106, 0.5019], ["Cl", "2a", 0.4214, 0.0153, 0.226], ["Cl", "2a", 0.9091, 0.3923, 0.0866]], "relaxed_in": "r²SCAN+rVV10", "before_relaxation": {"source": "a measured one from the Crystallography Open Database", "space_group": "Pc", "cell": {"a": 4.33, "b": 10.078, "c": 13.237, "beta": 100.44}, "sites": [["N", "2a", 0, 0.0994, 0], ["N", "2a", 0.3249, 0.3052, 0.2579], ["H", "2a", 0.096, 0.223, 0.3511], ["H", "2a", 0.1177, 0.2771, 0.5393], ["H", "2a", 0.1543, 0.381, 0.7708], ["H", "2a", 0.2274, 0.4532, 0.4349], ["H", "2a", 0.3237, 0.2794, 0.9343], ["H", "2a", 0.4131, 0.185, 0.8464], ["H", "2a", 0.4156, 0.3594, 0.5958], ["H", "2a", 0.4644, 0.22, 0.5431], ["H", "2a", 0.5747, 0.3972, 0.4391], ["H", "2a", 0.5938, 0.4092, 0.1962], ["H", "2a", 0.7755, 0.0534, 0.4584], ["H", "2a", 0.8527, 0.3455, 0.8198], ["H", "2a", 0.9474, 0.2531, 0.7319], ["H", "2a", 0.9485, 0.0531, 0.8576], ["Pt", "2a", 0.1671, 0.2037, 0.1286], ["C", "2a", 0.029, 0.3085, 0.7917], ["C", "2a", 0.0441, 0.1148, 0.9079], ["C", "2a", 0.2359, 0.2233, 0.8746], ["C", "2a", 0.2428, 0.2913, 0.3455], ["C", "2a", 0.3362, 0.3007, 0.5379], ["C", "2a", 0.3538, 0.371, 0.4385], ["O", "2a", 0.5414, 0.4081, 0.2543], ["O", "2a", 0.8091, 0.0083, 0.5127], ["Cl", "2a", 0.4592, 0.0228, 0.1966], ["Cl", "2a", 0.875, 0.3867, 0.0658]]}}, "notes_on_the_results": {"notes": ["DFT reaches this structure both by itself and after a learned potential has taken the relaxation's first steps. No distortion of lower symmetry was looked for, except any that an order of spins or orbitals brings, so the crystal may be unstable against one.", "The crystal's relaxation moved far from the starting structure.", "Its volume ends 6% smaller than in the measured structure from which it began. The calculation leaves out thermal and zero-point expansion.", "The strongest bonds, judged by their lengths, form separate PtC₆O₂N₂H₁₄Cl₂ groups, and the shortest contact between those is H–Cl at 2.21 Å. Between atoms other than H it is C–O at 3.09 Å.", "No moments survive from a start with parallel spins.", "The band gap is indirect, from the zone-boundary point k = (0.5, 0.5, 0) to Γ. The least direct gap lies at the zone-boundary point k = (0.5, 0, 0). Here k is in the reciprocal axes of the conventional cell."]}, "run_times": {"relaxation_and_ground_state": ["The learned potential PET-MAD, first guess at the structure, which DFT may not use (54 atoms): 41 s on 4 vCPUs (AMD EPYC).", "r²SCAN+rVV10 single point, 3 runs (54 atoms): from 8 s (12 k-points) to 17 s (20 k-points, spin-polarised) on 16 vCPUs (AMD EPYC), summing to 41 s.", "r²SCAN+rVV10 relaxation, 3 runs (54 atoms): from 22 s (12 k-points, 10 steps) to 37 s (20 k-points, 16 steps) on 16 vCPUs (AMD EPYC), summing to 86 s.", "r²SCAN+rVV10 relaxation, 2 runs (54 atoms): 4 s (20 k-points, 2 steps) and 6 s (12 k-points, 8 steps) on one H100 GPU.", "r²SCAN+rVV10 single point with band energies, 3 runs (54 atoms, 20 k-points): from 19 s (bands at 50 k-points) to 27 s (bands at 75 k-points) on 16 vCPUs, summing to 69 s.", "r²SCAN+rVV10+SOC single point with band energies, 2 runs (54 atoms, 12 k-points): 30 s (bands at 11 k-points) and 37 s (with a search for the band edges over many further k-points) on 16 vCPUs (AMD EPYC).", "Together these used 73 vCPU-minutes and 10 s of an H100."]}}